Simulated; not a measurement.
{"formula": "BiCuOTe", "space_group": "P4/nmm", "property": "electric field gradients and quadrupole couplings", "method": {"name": "r²SCAN", "program": "dft", "known_error": "In our tests on 74 crystals, 83 quadrupole couplings of various elements lay typically 10% from the measured ones, and within 25% four times in five, though small ones can be far off."}, "notes": ["The gradients are for atoms at rest. Vzz is the tensor's principal value of largest size. A coupling is the size of eQVzz/h, for the isotope's tabulated quadrupole moment Q (Stone, IAEA, INDC(NDS)-0833, 2021, and for Bi arXiv:2503.19488). The gradients are calculated with harder PAW data than usual, which can change the gradients at elements other than Bi by about a tenth.", "Spin–orbit coupling is left out, which can move the gradients at and beside Bi and Te. In our tests it moved some heavy elements' by next to nothing, and Bi's in Bi₂Se₃ by over half.", "The remaining notes are on the crystal's structure and ground state.", "r²SCAN puts Cu's and Ag's filled d levels too high, so such a compound's gap is typically 0.6 to 1.1 eV too narrow, and can close."], "structure": {"origin_choice": 2, "cell": {"a": 4.026, "c": 9.644}, "sites": [["Bi", "2c", 0.25, 0.25, 0.3741], ["Cu", "2a", 0.75, 0.25, 0], ["O", "2b", 0.75, 0.25, 0.5], ["Te", "2c", 0.25, 0.25, 0.8219]], "relaxed_in": "r²SCAN", "starting_structure": "a calculated one from the Materials Project"}, "values": {"sites": {"Bi": {"Vzz_1e21_V_per_m2": -9.66, "asymmetry": 0.0, "Vzz_axis": "along c", "isotope": "209Bi", "quadrupole_coupling_size_MHz": 98.6, "highest_NQR_line_MHz": 16.4}, "Cu": {"Vzz_1e21_V_per_m2": -0.86, "asymmetry": 0.0, "isotope": "63Cu", "quadrupole_coupling_size_MHz": 4.56, "highest_NQR_line_MHz": 2.28}, "O": {"Vzz_1e21_V_per_m2": -1.34, "asymmetry": 0.0, "isotope": "17O", "quadrupole_coupling_size_MHz": 0.828, "highest_NQR_line_MHz": 0.249}, "Te": {"Vzz_1e21_V_per_m2": 9.6, "asymmetry": 0.0}}}, "ground_state": {"method": "r²SCAN", "program": "dft", "energy_above_hull_meV_per_atom": 24, "magnetic_order": "none"}, "notes_on_the_results": {"notes": ["By Löwdin's projections, Bi's p orbital along the axis of Vzz holds 0.66 electrons, and the two across it 0.61 each on average. These counts move charge from anions to cations, so they compare only between sites with like neighbours, and to about 0.03 electron. So small an imbalance says little about the gradient."]}, "run_times": {"this_property": ["r²SCAN single point with electric field gradients (8 atoms, 2,400 k-points, 800 eV cutoff): 23 s on 16 vCPUs (AMD EPYC).", "r²SCAN single point with electric field gradients (8 atoms, 1,210 k-points, 800 eV cutoff): 32 s on 4 vCPUs (AMD EPYC).", "r²SCAN single point (8 atoms, 576 k-points): 31 s on 4 vCPUs (Intel Xeon).", "Together these used 10 vCPU-minutes."]}}